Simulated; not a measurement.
{"formula": "Ag12AlSn3", "space_group": "P4/mmm", "property": "electric field gradients and quadrupole couplings", "method": {"name": "r²SCAN", "program": "dft", "known_error": "In our tests on 74 crystals, 83 quadrupole couplings of various elements lay typically 10% from the measured ones, and within 25% four times in five, though small ones can be far off."}, "notes": ["The gradients are for atoms at rest. Vzz is the tensor's principal value of largest size. A coupling is the size of eQVzz/h, for the isotope's tabulated quadrupole moment Q (Stone, IAEA, INDC(NDS)-0833, 2021). A site's number counts its element's sites in the structure's order.", "Spin–orbit coupling is left out, which can move the gradients at and beside Sn. In our tests it moved some heavy elements' by next to nothing, and Bi's in Bi₂Se₃ by over half.", "The remaining notes are on the crystal's structure and ground state.", "r²SCAN puts grey tin, the reference for Sn, about 0.1 eV per atom too far below white tin, the metal (against the real difference in Mehl et al., arXiv:2010.07168). So a metal's formation energy can be about 0.1 eV too high for each Sn atom, as our fit to measured intermetallics also finds, with a wide scatter. That changes its energy above the hull only where elemental Sn is a competing phase."], "caution": "Some of these results are doubtful; see the notes after them.", "values": {"sites": {"Ag1": {"Vzz_1e21_V_per_m2": -2.95, "asymmetry": 0.0}, "Ag2": {"Vzz_1e21_V_per_m2": -2.2, "asymmetry": 0.0}, "Ag3": {"Vzz_1e21_V_per_m2": -1.91, "asymmetry": 0.0}, "Ag4": {"Vzz_1e21_V_per_m2": -3.04, "asymmetry": 0.01}, "Ag5": {"Vzz_1e21_V_per_m2": -2.14, "asymmetry": 0.02}, "Al": {"Vzz_1e21_V_per_m2": -0.12, "asymmetry": 0.0, "Vzz_axis": "along c", "isotope": "27Al", "quadrupole_coupling_size_MHz": 0.424, "highest_NQR_line_MHz": 0.127}, "Sn1": {"Vzz_1e21_V_per_m2": null}, "Sn2": {"Vzz_1e21_V_per_m2": null}}}, "structure": {"cell": {"a": 4.189, "c": 16.687}, "sites": [["Ag", "1a", 0, 0, 0], ["Ag", "1b", 0, 0, 0.5], ["Ag", "2g", 0, 0, 0.2436], ["Ag", "4i", 0, 0.5, 0.1155], ["Ag", "4i", 0, 0.5, 0.3717], ["Al", "1c", 0.5, 0.5, 0], ["Sn", "1d", 0.5, 0.5, 0.5], ["Sn", "2h", 0.5, 0.5, 0.2443]], "relaxed_in": "r²SCAN", "starting_structure": "a calculated one from the Alexandria database"}, "ground_state": {"method": "r²SCAN", "program": "dft", "energy_above_hull_meV_per_atom": 51, "magnetic_order": "none"}, "notes_on_the_results": {"notes": ["In 10²¹ V/m², Vzz comes out as +0.35 (asymmetry 0.00) at Sn1 and +0.81 (asymmetry 0.00) at Sn2. That isn't given as a value, since it changes much with the k-points.", "At Al, a coarser mesh of k-points changes the gradient by 23%.", "By Löwdin's projections, Al's p orbital along the axis of Vzz holds 0.87 electrons, and the two across it 0.89 each on average. These counts move charge from anions to cations, so they compare only between sites with like neighbours, and to about 0.03 electron. In our tests an imbalance of under 0.2 electron followed the gradient poorly.", "At Ag1, Ag2, Ag3, Ag4 and Ag5, a coarser mesh of k-points may change the gradient by up to a quarter, or by 0.04 × 10²¹ V/m² where it is small."]}, "run_times": {"this_property": ["r²SCAN single point with electric field gradients (16 atoms, 676 k-points): 17 s on 16 vCPUs (Intel Xeon).", "r²SCAN single point with electric field gradients (16 atoms, 288 k-points): 58 s on 4 vCPUs (Intel Xeon).", "r²SCAN single point (16 atoms, 726 k-points): 45 s on 16 vCPUs (Intel Xeon).", "Together these used 20 vCPU-minutes."]}}